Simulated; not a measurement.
{"series": "MoCl5* + B* → MoCl4* + BCl* on Mo(321)", "what_changes": "the layer that covers the face", "about": "These values are gathered from the members' own records, and the series may have further members that aren't given here. A pair of members is compared in the methods that have both. The methods disagree on it if two put it in opposite orders, each by more than any stated margin, and it's otherwise too close to tell if one is within that margin. Signs are counted likewise. A percentage is null where the mean size is within the margin. Agreement between methods doesn't show that they're right.", "quantities": [{"quantity": "the top above the reactants, in eV", "methods_and_checks": ["Plane-wave PAW DFT. rev-vdW-DF2 made the structures and vibrations, from starts that learned potentials proposed, and r²SCAN+rVV10, optB88-vdW and RPBE are single points on those structures. optB88-vdW is close kin to rev-vdW-DF2, so their agreement shows little. RPBE has no dispersion, so it binds large fragments too weakly, to the slab and to each other. A star marks what is adsorbed. Energies are electronic, with no zero-point energy unless they say so. PET-MAD ran with D3 dispersion. A covered cell keeps its whole layer, and no barrier to getting through that is counted. Against 15 barriers of small molecules on Ru, Rh, Ir and NiAl, derived from measurements (three are those of functionals that match molecular beams, one of them RPBE), the mean absolute error was 0.41 eV (46% of the mean size) in rev-vdW-DF2, 0.50 (55%) in r²SCAN+rVV10, 0.35 (39%) in optB88-vdW and 0.16 (18%) in RPBE. On average rev-vdW-DF2 put the 7 from the gas 0.56 eV (77%) too low, the 5 splittings on the surface 0.29 eV (31%) too low and the 3 recombinations 0.28 eV (22%) too high. In rev-vdW-DF2, 29 differences between them of over 0.2 eV (0.87 on average) were 58% off, and 86% had the right sign. So rev-vdW-DF2 missed our pass mark (0.2 eV and 25%, with differences under 50% off and 85% right in sign). RPBE met it. Trends between faces are barely tested. No measured case had a halogen, a precursor or a large ligand, or was on Mo or a silicide. That check is of clean faces. Among spectators only two values were checked, water's binding among O on Ru and CO's barrier to burning among O on Rh (with 0.44 of a layer, against the measured 0.5), and the mean absolute error was 0.18 eV (20% of the mean size) in rev-vdW-DF2, 0.33 (37%) in r²SCAN+rVV10, 0.18 (21%) in optB88-vdW and 0.27 (30%) in RPBE. These are too few for a pass."], "members": [{"member": "none", "rev-vdW-DF2": 1.21, "r²SCAN+rVV10": 1.35, "optB88-vdW": 1.17, "RPBE": 1.02}, {"member": "B*, 18 in the cell, or 16.2 a nm²", "note": "Its own record lists doubts.", "rev-vdW-DF2": 0.64, "r²SCAN+rVV10": 0.7, "optB88-vdW": 0.67, "RPBE": 0.57}], "agreement": {"margin": 0.05, "all methods but RPBE": {"on_each_member's_sign": {"agree": 2, "disagree": 0}, "on_each_pair's_order": {"agree": 1, "disagree": 0}}, "all methods": {"on_each_member's_sign": {"agree": 2, "disagree": 0}, "on_each_pair's_order": {"agree": 1, "disagree": 0}}, "r²SCAN+rVV10 against rev-vdW-DF2": {"on_each_member's_sign": {"agree": 2, "disagree": 0}, "on_each_pair's_order": {"agree": 1, "disagree": 0}, "mean_difference": 0.1, "mean_absolute_difference_as_percent_of_the_mean_size": 10.8, "mean_absolute_difference_in_changes_between_members_as_percent_of_their_mean_size": 14.0}, "optB88-vdW against rev-vdW-DF2": {"on_each_member's_sign": {"agree": 2, "disagree": 0}, "on_each_pair's_order": {"agree": 1, "disagree": 0}, "mean_difference": -0.005, "mean_absolute_difference_as_percent_of_the_mean_size": 3.8, "mean_absolute_difference_in_changes_between_members_as_percent_of_their_mean_size": 12.3}, "RPBE against rev-vdW-DF2": {"on_each_member's_sign": {"agree": 2, "disagree": 0}, "on_each_pair's_order": {"agree": 1, "disagree": 0}, "mean_difference": -0.13, "mean_absolute_difference_as_percent_of_the_mean_size": 14.1, "mean_absolute_difference_in_changes_between_members_as_percent_of_their_mean_size": 21.1}}}]}